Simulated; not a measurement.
{"property": "migration barrier of a dopant or an impurity", "host": "GeO2", "host_structure": "α-quartz", "guest": "C", "defect": "interstitial C", "charge": 4, "unpaired_electrons": 0, "choice_of_charge": "A rough first look in r²SCAN tried the charges +4, +2, 0 and −2. This one was taken as the lowest of those over part of the gap. It needn't be the stable one at a given Fermi level.", "definition": "The highest point of the lowest path that was found on which the guest can travel without end in at least one direction, counted from the defect's lowest form (a form is a relaxed local minimum), at a fixed charge and spin. As for diffusion in equilibrium, the path needn't pass through that form, though a guest that starts there has to get out of it first. The guest may take a host atom's site while that atom stays beside it (within 3.3 Å for the lowest form, unless the path has a lower one, and about 4.7 Å on the way, or 0.3 Å more in the larger cell). It leaves out the energy to form the defect, and any trapping at others.", "method": "Plane-wave PAW DFT in our DFT code, on the host's r²SCAN lattice, with the supercell fixed and all atoms free. Forms were relaxed from many starts and joined by climbing-image elastic bands, in r²SCAN at 420 eV, in 72 sites with one mean-value k-point. The search then went on from its low forms and hops in 243 sites with the Γ point. In all it took 249 relaxations and 253 bands in r²SCAN. r²SCAN's barrier is from single points on the deciding structures, at 520 eV with one mean-value k-point. HSE06's adds to each of those the change from r²SCAN to HSE06 in the 72-site cell, where both relaxed the forms and the bands. HSE06 had no search of its own. The barrier has no spin polarisation. Single points at 420 eV, with the searches' k-points, then tested the lowest form and the highest saddle against r²SCAN's triplet and, if that lay under 2.5 eV above, against a start with opposite spins. Warnings about magnetism can come from those. A charged cell has a uniform background, and no correction, which would nearly cancel in a barrier. There is no zero-point, thermal, spin–orbit or added dispersion term.", "known_errors": "Against measured barriers of interstitials, r²SCAN missed 13 in covalent semiconductors, mostly silicon, by 0.11 eV on average (at worst 0.75 too low); 5 of H, Li and He in TiO₂, SnO₂ and In₂O₃ by 0.42 eV on average (at worst 1.15 too low); and 10 loosely measured ones, most in nitrides, by 0.43 eV on average (at worst 1.15 too low). HSE06 did about as well. None was of a halogen or in HfO₂, ZrO₂ or Al₂O₃, and a measured barrier can include trapping or be along a harder direction. The search can miss a lower form or path. A second one, with other random starts and twice the effort, moved 3 of 97 barriers by over 0.1 eV. VASP, on the same structures, came within 0.02 eV of 18 r²SCAN barriers of closed-shell defects in hosts with a gap, on average, and 0.11 at worst.", "doubts": ["Some of these results are doubtful; see the notes after them."], "migration_barrier_eV": {"r2SCAN": 1.51, "HSE06": 1.59}, "r2SCAN_barrier_is_for_travel": "in all three dimensions", "directions": {"about": "These are r²SCAN's as relaxed, and those by extent count from form A. Directions and planes are in the conventional cell, and stand for their equivalents, which together may span more dimensions than one path does. All but the lowest had a lighter search, and so are upper bounds.", "r2SCAN_barriers_by_extent_of_travel_eV": {"in all three dimensions": 1.51}}, "path": {"about": "Structures and energies here are r²SCAN's as relaxed, before the final single points, and energies count from form A. A letter stands for all of a form's copies by symmetry, and a hop may be taken either way. Up to five of the lowest forms are listed, with those on the path. Other atoms than those named may lie well off their sites.", "forms": {"A": {"r2SCAN_energy_eV": 0.0, "is": "C between the sites. Nearest to the guest are 3 O at 1.29 Å."}, "B": {"r2SCAN_energy_eV": 0.03, "is": "C between the sites. Nearest to the guest are 3 O at 1.28 to 1.31 Å."}, "C": {"r2SCAN_energy_eV": 0.14, "is": "C between the sites. Nearest to the guest are 3 O at 1.28 to 1.31 Å."}, "D": {"r2SCAN_energy_eV": 0.38, "is": "C between the sites. Nearest to the guest are 2 O at 1.14 to 1.18 Å."}, "E": {"r2SCAN_energy_eV": 0.46, "is": "C between the sites. Nearest to the guest are 3 O at 1.27 to 1.31 Å."}, "F": {"r2SCAN_energy_eV": 0.47, "is": "C between the sites. Nearest to the guest are 2 O at 1.14 to 1.18 Å."}, "G": {"r2SCAN_energy_eV": 0.49, "is": "C between the sites, with a displaced Ge atom 4.0 Å from it. Nearest to the guest are 3 O at 1.27 to 1.31 Å."}, "H": {"r2SCAN_energy_eV": 0.68, "is": "C between the sites, with a displaced Ge atom 3.3 Å from it. Nearest to the guest are 2 O at 1.14 to 1.19 Å."}, "I": {"r2SCAN_energy_eV": 0.81, "is": "C between the sites. Nearest to the guest are 3 O at 1.19 to 1.45 Å."}, "J": {"r2SCAN_energy_eV": 0.96, "is": "C between the sites, with a displaced Ge atom 4.0 Å from it. Nearest to the guest are 3 O at 1.20 to 1.36 Å."}, "K": {"r2SCAN_energy_eV": 1.38, "is": "C between the sites. Nearest to the guest are 3 O at 1.19 to 1.44 Å."}}, "hops": [{"hop": 1, "between": ["A", "C"], "largest_moves": "Ge by 1.2 Å", "r2SCAN_energies_along_it_eV": [0.0, 0.09, 0.36, 0.21, 0.14]}, {"hop": 2, "between": ["F", "C"], "largest_moves": "Ge by 1.3 Å, Ge by 1.2 Å, O by 1.0 Å and C by 0.8 Å", "r2SCAN_energies_along_it_eV": [0.47, 0.62, 1.02, 1.35, 0.92, 0.82, 0.23, 0.14]}, {"hop": 3, "between": ["B", "F"], "largest_moves": "Ge by 1.4 Å, Ge by 1.2 Å and C by 0.9 Å", "r2SCAN_energies_along_it_eV": [0.03, 0.11, 0.67, 0.96, 1.41, 1.05, 0.6, 0.47]}, {"hop": 4, "between": ["B", "K"], "largest_moves": "Ge by 1.2 Å and Ge by 1.0 Å", "r2SCAN_energies_along_it_eV": [0.03, 0.1, 0.59, 0.84, 1.06, 1.48, 1.38]}, {"hop": 5, "between": ["K", "I"], "largest_moves": "Ge by 1.2 Å", "r2SCAN_energies_along_it_eV": [1.38, 1.51, 1.18, 0.86, 0.81], "is_the_highest": true}, {"hop": 6, "between": ["I", "H"], "largest_moves": "C by 1.0 Å", "r2SCAN_energies_along_it_eV": [0.81, 0.96, 0.82, 0.71, 0.68]}, {"hop": 7, "between": ["G", "H"], "largest_moves": "Ge by 1.4 Å, Ge by 1.2 Å and C by 1.1 Å", "r2SCAN_energies_along_it_eV": [0.49, 0.56, 1.31, 1.49, 1.29, 1.32, 0.78, 0.68]}, {"hop": 8, "between": ["J", "G"], "largest_moves": "Ge by 1.1 Å", "r2SCAN_energies_along_it_eV": [0.96, 1.08, 0.73, 0.54, 0.49]}, {"hop": 9, "between": ["D", "J"], "largest_moves": "Ge by 1.5 Å and C by 0.8 Å", "r2SCAN_energies_along_it_eV": [0.38, 0.48, 1.05, 1.34, 1.41, 1.29, 0.98, 0.96]}, {"hop": 10, "between": ["F", "D"], "largest_moves": "Ge by 1.1 Å", "r2SCAN_energies_along_it_eV": [0.47, 0.52, 0.66, 0.44, 0.38]}], "a_sequence_of_hops_that_repeats": [1, 2, 3, 4, 5, 6, 7, 8, 9, 10, 2, 1], "at_the_highest_saddle": "Nearest to the guest are 3 O at 1.19 to 1.44 Å."}, "r2SCAN_as_relaxed_by_sites_in_the_supercell_eV": {"72": 1.41, "243": 1.51, "72, for the larger cell's form and saddle": 1.11}, "structures": {"about": "The cells are the host's r²SCAN ones. The atoms are those within 4.5 Å of the guest, in Å from it, as r²SCAN relaxed them. The saddle needn't lie beside the lowest form.", "space_group": "P3_121 (152)", "conventional_cell_ang": [[4.986, 0.0, 0.0], [-2.493, 4.318, 0.0], [0.0, 0.0, 5.677]], "supercell_ang": [[-7.48, 12.955, 0.0], [-7.48, -12.955, 0.0], [0.0, 8.637, 17.032]], "lowest_form": ["C 0.00 0.00 0.00", "O -0.79 -0.81 -0.61", "O 1.28 -0.13 -0.11", "O -0.42 1.01 0.70", "O -0.34 -0.77 2.48", "Ge 0.04 0.91 2.51", "Ge 2.33 -1.58 -0.47", "Ge -2.58 -1.26 -0.26", "O -3.32 0.24 0.13", "O -1.05 2.56 -1.86", "O 1.75 1.10 -2.72", "O 2.20 -2.39 1.04", "O 1.65 -2.47 -1.80", "O 1.71 1.09 2.93", "O -2.58 -2.34 1.09", "O -0.01 -0.76 -3.65", "O 1.47 3.54 -1.16", "Ge 0.71 -2.26 -3.23", "O -0.84 2.12 3.39", "O 3.91 -1.05 -0.93", "Ge -0.20 3.95 -1.29", "O -3.27 -1.96 -1.70", "Ge -0.07 -2.03 3.67", "O -0.74 -4.13 0.11", "Ge 0.85 0.69 -4.15", "Ge 2.45 2.65 -2.33", "O -3.18 1.01 -2.81", "Ge -1.66 -3.77 1.54", "Ge -2.75 2.60 -2.30", "O -3.27 0.98 2.84"], "highest_saddle": ["C 0.00 0.00 0.00", "O -0.51 0.09 1.07", "O 1.17 0.39 -0.41", "O -0.79 -0.58 -1.06", "Ge 2.43 -0.91 -0.75", "Ge -2.62 -0.80 -0.50", "Ge 0.05 -1.26 -2.68", "O 2.31 -1.71 0.77", "O -0.30 2.89 0.66", "O 1.61 -1.70 -2.08", "O -3.11 0.81 -0.10", "O -2.71 -1.86 0.85", "O -0.72 -3.50 -0.09", "O 1.53 1.76 2.83", "Ge 0.61 3.06 2.07", "O -0.95 3.03 -2.05", "O -0.18 -0.02 -3.85", "O 1.80 1.68 -2.98", "Ge -1.71 -3.23 1.31", "O -0.62 -2.92 2.65", "Ge -0.14 3.92 -0.82", "O -3.31 -1.37 -1.98", "O -0.81 -2.69 -3.02", "O 3.96 -0.33 -1.25", "O -2.97 1.78 2.56", "O 1.56 3.95 -1.16", "Ge -4.09 1.31 1.27"]}, "notes_on_the_results": {"doubts": ["r²SCAN's barrier changed by +0.40 eV from the smaller supercell to the larger, so it may not be converged in the cell's size.", "In r²SCAN a form with the displaced host atom further from the guest, or the host further rearranged, lies up to 0.3 eV below the lowest compact form. It isn't the zero here, so the barrier may be too low by that much, or the defect may break up before it travels."]}, "warnings_in_any_run_including_those_set_aside": {"cutoff_below_recommended": "The cutoff of 420 eV is below the recommended 500 eV.", "lost_moment": "An atom or the cell lost its initial magnetic moment.", "changed_spin": "The magnetic moment of an atom or the cell changed by 0.1 Bohr magnetons between two SCF runs.", "neb_end_point": "The first end point is at least 0.021 eV higher than another geometry on the same side of the energy maximum, so the barrier from this end point is underestimated."}, "run_times": ["a first look at one charge, with several r²SCAN relaxations side by side, in our DFT code (73 atoms): 315 s on 16 vCPUs (AMD EPYC).", "a stretch of the search, which is many r²SCAN relaxations and elastic bands, in our DFT code, 7 runs (73 to 244 atoms): 1,610 to 6,556 s each on 16 vCPUs (AMD EPYC).", "r²SCAN single point, in our DFT code, 2 runs (73 atoms): 16 to 18 s each on 16 vCPUs (AMD EPYC).", "r²SCAN single point, at the higher cutoff and on the finer mesh, in our DFT code, 8 runs (244 atoms): 69 to 83 s each on 16 vCPUs (AMD EPYC).", "relaxations in r²SCAN and then in HSE06, in our DFT code, 3 runs (73 atoms): 69 to 82 s each on 16 vCPUs (AMD EPYC).", "elastic bands in r²SCAN and then in HSE06, with their ends' relaxations, in our DFT code, 5 runs (73 atoms): 266 to 494 s each on 16 vCPUs (AMD EPYC).", "HSE06 single point, in our DFT code (73 atoms): 48 s on 16 vCPUs (AMD EPYC).", "r²SCAN single points that test a closed shell against spin-polarised states, in our DFT code, 3 runs (73 to 244 atoms): 41 to 166 s each on 16 vCPUs (AMD EPYC)."]}